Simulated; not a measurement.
{"formula": "C12H12CoN8O2", "space_group": "P2_1/c", "property": "relaxed structure and formation energy", "method": {"name": "r²SCAN+rVV10", "program": "dft", "known_error": "On molecular and organic crystals with hydrogen in our tests, none with a Hubbard U, it put 14 formation energies 0.1 eV per atom below their measured enthalpies, and made volumes 5% too small, on average. Its competing phases and elements may have used any of our builds. Put on one zero, their energies agreed within 0.13 meV per atom in nine of ten, but about one magnetic run in fifty ended in another state."}, "notes": ["The hull is built from a list of measured and predicted phases of these elements, in the same method. Most of those were relaxed by a learned potential and then loosely by DFT, which in a few left the potential's cell as it was.", "In our tests the cohesive energies of 22 transition metals missed by 0.4 eV per atom on average, and a compound carries its elements' errors in proportion.", "The formation energy leaves out zero-point energy, which matters with so much hydrogen.", "An organic compound can lie far above the hull and still keep, since its bonds change only over high barriers.", "The groups are judged by their atoms' distances, and leave out bonds to metals.", "A label such as C1 counts that element's sites, in the structure's order.", "The formation energy is relative to ferromagnetic fcc Co (lower in r²SCAN+rVV10 than its usual form), graphite, O₂ molecules, N₂ molecules and H₂ molecules.", "Our list of phases has no other structure of this formula, so none was compared.", "r²SCAN makes azides too stable beside N₂. In our tests without dispersion, 11 metal azides all came out below their measured formation enthalpies (Gray and Waddington, 1956, Proc. R. Soc. Lond. A 235, 106), by 0.5 to 1.1 eV for each N₃ group. So an azide can seem stable though the real one would release energy by giving off N₂.", "Without a U, the gap in r²SCAN+rVV10 of a compound with moments on an open d shell can be several times too narrow.", "r²SCAN+rVV10 can choose the wrong magnetic order, or give one to a crystal that really has none."], "caution": "Some of these results are doubtful; see the notes after them.", "structure": {"cell": {"a": 10.765, "b": 6.532, "c": 9.721, "beta": 109.25}, "sites": [["Co", "2a", 0, 0, 0], ["C", "4e", 0.1989, 0.1504, 0.6211], ["C", "4e", 0.2581, 0.0548, 0.2538], ["C", "4e", 0.3076, 0.0472, 0.7128], ["C", "4e", 0.3658, 0.1483, 0.3527], ["C", "4e", 0.3944, 0.1488, 0.8316], ["C", "4e", 0.4845, 0.5485, 0.5655], ["O", "4e", 0.3871, 0.7016, 0.5166], ["N", "4e", 0.0167, 0.7351, 0.6554], ["N", "4e", 0.0627, 0.7227, 0.2781], ["N", "4e", 0.1103, 0.6759, 0.402], ["N", "4e", 0.1742, 0.1516, 0.1389], ["H", "4e", 0.1299, 0.0733, 0.5285], ["H", "4e", 0.24, 0.6054, 0.7664], ["H", "4e", 0.3256, 0.6089, 0.1867], ["H", "4e", 0.2987, 0.6438, 0.4772], ["H", "4e", 0.4263, 0.0593, 0.4433], ["H", "4e", 0.4531, 0.0758, 0.1226]], "relaxed_in": "r²SCAN+rVV10", "before_relaxation": {"source": "a measured one from the Crystallography Open Database", "space_group": "P2_1/c", "cell": {"a": 11.173, "b": 6.739, "c": 9.764, "beta": 111.35}, "sites": [["Co", "2a", 0, 0, 0], ["C", "4e", 0.1959, 0.1547, 0.6206], ["C", "4e", 0.2578, 0.071, 0.2591], ["C", "4e", 0.3023, 0.0512, 0.7096], ["C", "4e", 0.3644, 0.163, 0.3541], ["C", "4e", 0.3908, 0.1444, 0.8311], ["C", "4e", 0.4872, 0.5431, 0.5669], ["O", "4e", 0.3886, 0.6882, 0.5175], ["N", "4e", 0.0287, 0.7312, 0.6594], ["N", "4e", 0.0687, 0.716, 0.2807], ["N", "4e", 0.113, 0.6593, 0.4048], ["N", "4e", 0.1714, 0.1571, 0.1419], ["H", "4e", 0.139, 0.098, 0.546], ["H", "4e", 0.243, 0.548, 0.769], ["H", "4e", 0.322, 0.569, 0.196], ["H", "4e", 0.322, 0.645, 0.488], ["H", "4e", 0.415, 0.09, 0.425], ["H", "4e", 0.46, 0.08, 0.114]]}}, "values": {"formation_energy_eV_per_atom": -0.035, "energy_above_hull_meV_per_atom": 294, "cohesive_energy_eV_per_atom": 4.88, "band_gap_eV": 1.39, "gap_is_direct": false, "least_direct_gap_eV": 1.46, "density_g_per_cm3": 1.85, "volume_Å3_per_atom": 9.22, "magnetic_order": "antiferromagnetic", "kind_of_order_is_decided_in_this_method": true, "net_moment_μB_per_formula_unit": 0.0, "covalent_groups_of_non_metals_per_formula_unit": {"C12H12N2O2": 1, "N3": 2}, "dimensions_of_bonding": 3, "is_polar": false, "nearest_neighbours_Å": {"O–H": 0.98, "C–H": 1.08, "N–N": 1.16, "C–N": 1.34, "C–C": 1.38, "Co–N": 2.09}, "neighbours": {"Co": "6 N (2 at 2.09, 2 at 2.12 and 2 at 2.16 Å) [CoN₆ octahedron; 2 more N at 2.86 Å]", "C1 and C2": "1 H at 1.08 Å, 1 N at 1.34 Å and 1 C at 1.38 to 1.39 Å (N–C–C 123°)", "C3 and C4": "1 H at 1.08 Å and 2 C at 1.38 to 1.39 Å (C–C–C 120°)", "C5": "3 C (2 at 1.39 and 1 at 1.51 Å)", "C6": "1 H at 1.10 Å, 1 O at 1.41 Å and 2 C at 1.51 and 1.55 Å", "O": "1 H at 0.98 Å and 1 C at 1.41 Å", "N1 and N3": "1 N at 1.16 to 1.18 Å and 1 Co at 2.09 to 2.12 Å (N–N–Co 119 to 144°)", "N2": "2 N at 1.16 and 1.18 Å (179° apart)", "N4": "2 C at 1.34 Å (117° apart) and 1 Co at 2.16 Å", "H1, H2, H3, H5 and H6": "1 C at 1.08 to 1.10 Å", "H4": "1 O at 0.98 Å, facing 1 N at 1.93 Å (O–H···N 151°)"}, "lowest_mixture_of_other_formulas": [{"formula": "C3H6N6", "space_group": "P2_1/c", "share_of_atoms": 0.429, "formation_energy_eV_per_atom": -0.23}, {"formula": "NH4CH2O2N", "space_group": "Ibam", "share_of_atoms": 0.314, "formation_energy_eV_per_atom": -0.731, "structure_is_from": "the Materials Project"}, {"formula": "C", "share_of_atoms": 0.229}, {"formula": "Co", "share_of_atoms": 0.029}], "energy_above_that_mixture_meV_per_atom": 294}, "measured": ["Measured at an unlisted temperature: a = 11.173 Å, b = 6.739 Å, c = 9.764 Å and β = 111.35° (Journal of the American Chemical Society, 2006; COD 4101028). The relaxed volume is 5.8% smaller. In the measured cell, the relaxed fractional coordinates put every atom but H within 0.13 Å of its measured place, and every H within 0.39 Å. A measured place of H is often rough, above all where it was found with X-rays, which hardly see H and put it too near the atom that it is bonded to."], "notes_on_the_results": {"notes": ["DFT reaches this structure both by itself and after a learned potential has taken the relaxation's first steps. No distortion of lower symmetry was looked for, except any that an order of spins or orbitals brings, so the crystal may be unstable against one.", "Its volume ends 6% smaller than in the measured structure from which it began.", "The band gap is indirect, from the zone-boundary point k = (0, 0.5, 0.5) to the zone-boundary point k = (0, 0.5, 0). The least direct gap lies at the zone-boundary point k = (0.5, 0, 0). Here k is in the reciprocal axes of the conventional cell."]}, "run_times": {"relaxation_and_ground_state": ["The learned potential PET-OMat, first guess at the structure, which DFT may not use (70 atoms): 26 s on 4 vCPUs (AMD EPYC).", "r²SCAN+rVV10 single point, 16 runs: from 8 s (70 atoms, 12 k-points, light settings) to 64 s (70 atoms, 60 k-points, spin-polarised) on 16 vCPUs (AMD EPYC), summing to 6.8 min.", "r²SCAN+rVV10 relaxation, 4 runs (70 atoms, spin-polarised): from 40 s (36 k-points, 2 steps) to 2.5 min (36 k-points, 19 steps) on 16 vCPUs (AMD EPYC), summing to 5.3 min.", "r²SCAN+rVV10 single point with band energies, 2 runs (70 atoms, 60 k-points, spin-polarised): 1.7 min (bands at 59 k-points) and 1.9 min (bands at 82 k-points) on 16 vCPUs (AMD EPYC).", "Together these used 4.2 vCPU-hours."]}}